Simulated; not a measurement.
{"formula": "TiCuGa", "space_group": "P-6m2", "property": "magnetic ordering temperature, exchange couplings and magnons", "method": {"name": "r²SCAN linear response, with a classical Monte Carlo", "program": "The DFT code and UppASD 6.0.2"}, "notes": ["The spins are turned slightly, with all the electrons free to relax, and the energy is mapped on E = −Σ J e·e over pairs of unit vectors, so a positive J favours parallel spins.", "The model leaves out anisotropy, which can hold a collinear order against a small gain.", "The Curie–Weiss temperature is much rougher than an ordering temperature, and can have the wrong sign where couplings compete.", "A coupling's neighbours are the number of such pairs that an atom of its first site has, on average."], "caution": "Some of these results are doubtful; see the notes after them.", "values": {"neel_temperature_K": null, "mean_field_temperature_K": null, "curie_weiss_temperature_K": -2.4, "model_keeps_the_order": false, "magnon_bandwidth_meV": null, "mean_spins_with_what_they_induce_μB": {"Ti": 0.49}, "chief_couplings": [{"pair": "Ti–Ti", "distance_Å": 2.9, "neighbours": 2, "spins": "parallel", "J_meV": 5.58}, {"pair": "Ti–Ti", "distance_Å": 4.15, "neighbours": 6, "spins": "67% opposed", "J_meV": -1.95}, {"pair": "Ti–Ti", "distance_Å": 5.06, "neighbours": 12, "spins": "67% opposed", "J_meV": -0.57}, {"pair": "Ti–Ti", "distance_Å": 5.79, "neighbours": 2, "spins": "parallel", "J_meV": 0.42}, {"pair": "Ti–Ti", "distance_Å": 7.18, "neighbours": 4, "spins": "opposed", "J_meV": -0.55}, {"pair": "Ti–Ti", "distance_Å": 7.18, "neighbours": 2, "spins": "parallel", "J_meV": -0.24}, {"pair": "Ti–Ti", "distance_Å": 7.74, "neighbours": 12, "spins": "67% opposed", "J_meV": 0.16}, {"pair": "Ti–Ti", "distance_Å": 8.69, "neighbours": 2, "spins": "parallel", "J_meV": 1.55}]}, "structure": {"cell": {"a": 4.146, "c": 2.897}, "sites": [["Ti", "1a", 0, 0, 0], ["Cu", "1d", "1/3", "2/3", 0.5], ["Ga", "1f", "2/3", "1/3", 0.5]], "relaxed_in": "r²SCAN", "starting_structure": "a calculated one from the Alexandria database"}, "ground_state": {"method": "r²SCAN", "program": "dft", "energy_above_hull_meV_per_atom": 8, "magnetic_order": "antiferromagnetic"}, "notes_on_the_results": {"notes": ["In this calculation it is a metal.", "All of one atom's couplings add up to: Ti +24.0 meV. In such a sum each counts as positive where it favours this order. The model fades them out between 12 and 24 Å, and each sum is of the faded ones, though the chief couplings are given whole. Pairs that the crystal's symmetry relates have different couplings in this order, which no Heisenberg model on a rigid lattice would give. The couplings are therefore averaged, and then add up to: Ti +25.9 meV. In the model, parallel spins lie 13 meV per spin above this order, with the structure held.", "In the model this order is stable against every small turn, so no spiral, canting or other order lies lower. That is for the averaged couplings. With those that were calculated, a small turn lowers this order's energy markedly, so a canted state or another order may lie lower.", "In a classical Monte Carlo (UppASD) it orders at 72 K, against 100 K in mean field. Moments this small change their size as they turn, which the model leaves out, so the temperatures may be wrong by a factor of two or more.", "Magnons, by UppASD's linear spin-wave theory without anisotropy: their band is 175 meV wide, and long waves travel at 51 km/s in the fastest direction. The long waves' speed in the slowest direction couldn't be settled. The higher magnons would be broadened by the electrons' spin flips. The model holds these small moments at a fixed size, so its magnons may be far off.", "Since the couplings that were calculated leave this order far from stable, neither its ordering temperatures nor its magnons count as values.", "The response is on a k-mesh of 1,224 points, with a smearing of 0.1 eV.", "A metal's distant couplings converge slowly. In our test on 142 metals of up to 16 atoms, by the force theorem, a k-mesh 1.5 times as fine, with the couplings faded out by 36 Å, changed the mean-field temperature by a median 1%. It changed those stiffnesses and magnon speeds that we would give as values by a median 3%, and one in ten by over 14%, and it reversed the order's stability against small turns in 9 of the metals.", "The remaining notes are on the crystal's structure and ground state.", "The crystal lies 8 meV per atom above another structure of this formula, one built by analogy with a form of HfCuGa, in space group P6_3/mmc.", "DFT often gives a metal weak moments that the real one lacks, so this one's may not be real."]}, "run_times": {"this_property": ["r²SCAN single point (6 atoms, 168 k-points, spin-polarised, light settings): 11 s on 4 vCPUs (Intel Xeon).", "r²SCAN single point with exchange couplings (6 atoms, 1,224 k-points, spin-polarised): 12 min on 8 vCPUs (Intel Xeon).", "UppASD, classical Heisenberg Monte Carlo temperature scan with the model's ground state and spin waves (2 spins and 1,372 couplings per cell, supercells of some thousands of spins): 4.3 min on 4 vCPUs (AMD EPYC).", "Together these used 1.9 vCPU-hours."]}}